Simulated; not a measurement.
{"material": "amorphous SiO₂/largely crystalline HfO₂ with an oxide layer of 75% In and 25% Lu", "family": "dipole layers between amorphous silica and largely crystalline hafnia", "design": {"dopant": "In", "codopant": "Lu", "share": 25}, "added_cations_1e14_per_cm2": {"In": 5.44, "Lu": 1.81}, "method": "Learned potentials made this structure. NEP89 quenched the two films, and PET-MAD relaxed them, and then, with every mass set to 25 u, melted the middle of the stack at 5000 K, held it at 3200 K for 4.5 ps, cooled it to 1400 K in 9 ps and then to 100 K, and relaxed it. r²SCAN at 500 eV (PAW, Γ point, dipole correction) then relaxed it for up to 12 steps, towards 0.12 eV/Å. Atoms tagged 0 stayed where the potentials put them, and those tagged 2 moved as one body. The undoped stacks' and crystalline oxides' values were calculated beforehand in the DFT code, with the same PAW files. A threshold shift is the vacuum step of a blank, which is the same stack with a layer of HfO₂, less this stack's.", "check_against_measurements": "This method missed its check: for six elements, differences between mean shifts were 0.32 V off, where 0.25 was allowed and predicting no change gives 0.44. That supports a large change's direction, and not its size. The other quantities are unchecked. No measured shift was compared for In. No measured shift was compared for Lu.", "limits": "There is no silicon channel, gate metal or fixed charge, and the layer was put at the interface by hand. The potentials have no explicit long-range electrostatics. PET-MAD's energies favour large dipoles more than r²SCAN's do, so it probably exaggerates differences between layers. The slab's free faces can set its gap. The melt's height is fixed by an assumed volume for each oxide, which the added thickness mostly repeats.", "note": "This is one small glass. Its step scatters from glass to glass by 0.6 to 1.2 V, depending on the layer, so only the mean of many is a prediction. A state's shares are as the DFT code divides it among the atoms, and another division would give other shares.", "zero_of_the_shifts": "The blank only adds HfO₂ to HfO₂, which should shift nothing, yet its vacuum step lies 0.26 ± 0.05 V from that of the stack with no layer, for an unknown cause. So the zero of these shifts is unsure by about that much, and those from the blank were mostly more negative than the measured ones. This layer's mean shift is negative from the blank and positive from the stack with no layer, so the calculation doesn't show which way it moves a threshold.", "threshold_shift_of_all_cells_V": {"mean": -0.205, "standard_error": 0.072, "cells": 127, "mean_from_the_stack_with_no_layer": 0.057}, "r2SCAN": {"vacuum_step_hafnia_less_silica_eV": -1.146, "slab_gap_eV": 2.884, "highest_filled_state_shares": {"O": 0.93, "Si": 0.0, "Hf": 0.04, "In": 0.01, "Lu": 0.01}, "lowest_empty_state_shares": {"O": 0.5, "Si": 0.0, "Hf": 0.12, "In": 0.35, "Lu": 0.03}, "threshold_shift_V": -0.462, "largest_force_left_eV_per_angstrom": 0.296, "dopants": {"In": {"effective_coordination_number": 4.51, "oxygen_bond_angstrom": 2.114, "share_of_its_oxygens_on_Si": 0.2, "share_of_its_oxygens_on_Hf": 0.8}, "Lu": {"effective_coordination_number": 4.84, "oxygen_bond_angstrom": 2.224, "share_of_its_oxygens_on_Si": 0.1, "share_of_its_oxygens_on_Hf": 0.9}}, "Si_O_Si_bridges": 45, "oxygens_on_one_Si": 6, "O_O_bonds": 0}, "structure_from_the_learned_potentials": {"cell_angstrom": [10.5, 10.5, 29.0], "elements": "O O O Si O Si O Si O O O Si Si O Si O Si O O Si O O O Si Si O O O Si Si O Si O Si O Si O Si O Si O O Si O Si O O O O Si O O O O O O O O O O Si O Si O Si O O O O O Si O Hf Hf O Hf O O O O O O Hf O Hf Hf O Hf O Hf O O O O O Hf Hf Hf O O Hf O Hf O O O O Hf Hf O O O Hf O O O Hf O O Hf O O O Hf O O O O O O Hf O Hf O O O Hf O O Hf O O Hf O O O O In O O O In In O O In In O Lu O Lu O O In", "tags": "11101001101000111110100100000011100101010110010010110101001111001000111022211212212212111122111211121212112121212212112221222121211121221212122111111111111111111111", "positions_angstrom": [[2.581, 5.889, 10.054], [3.874, 1.852, 12.286], [4.554, 0.223, 9.847], [3.048, 6.274, 8.528], [5.975, 5.917, 9.848], [3.704, 4.766, 6.063], [3.866, 1.414, 7.573], [5.096, 1.1, 13.097], [0.566, 8.771, 11.82], [5.513, 8.206, 5.448], [6.795, 4.951, 12.164], [8.765, 9.824, 6.381], [5.03, 0.634, 8.39], [2.208, 0.648, 5.624], [2.028, 9.54, 11.617], [6.312, 2.084, 13.396], [5.647, 7.297, 9.089], [8.51, 8.406, 11.784], [8.445, 1.628, 9.943], [8.962, 6.721, 6.572], [4.44, 6.086, 11.942], [8.94, 5.704, 7.852], [10.147, 10.12, 5.536], [2.844, 5.803, 11.683], [7.987, 1.631, 8.367], [7.657, 6.452, 5.601], [0.04, 3.918, 9.009], [5.44, 9.821, 7.499], [5.764, 9.775, 5.892], [8.961, 4.293, 8.648], [3.499, 8.858, 11.409], [4.902, 9.546, 10.914], [0.582, 1.494, 8.703], [3.611, 1.467, 5.973], [2.461, 5.691, 5.46], [5.527, 5.154, 11.192], [8.666, 0.412, 7.57], [9.218, 1.817, 11.359], [1.766, 6.825, 7.707], [0.705, 10.428, 9.059], [6.324, 6.992, 7.645], [8.306, 4.465, 10.118], [3.449, 3.081, 11.305], [6.371, 1.542, 8.44], [6.106, 6.777, 6.04], [9.372, 0.362, 12.081], [8.414, 3.063, 7.718], [5.112, 5.533, 5.637], [1.834, 10.32, 10.208], [1.471, 6.856, 6.098], [5.921, 8.521, 10.146], [9.877, 9.719, 9.714], [4.819, 0.511, 5.296], [2.645, 4.233, 12.127], [8.879, 8.308, 6.977], [4.846, 3.738, 10.769], [3.632, 4.993, 7.683], [3.628, 3.132, 5.65], [1.992, 6.737, 12.642], [0.213, 2.381, 11.132], [9.638, 9.41, 11.297], [5.573, 10.296, 12.193], [1.202, 9.896, 6.043], [1.726, 8.403, 5.563], [8.306, 4.522, 11.751], [1.096, 9.805, 7.647], [4.09, 7.516, 8.726], [7.354, 10.024, 5.564], [8.529, 2.968, 12.29], [2.487, 2.79, 10.011], [0.892, 2.728, 9.702], [10.402, 6.494, 5.83], [4.094, 9.338, 23.27], [9.351, 9.333, 23.282], [5.241, 0.585, 23.704], [9.362, 8.266, 16.674], [9.613, 9.867, 18.329], [0.315, 2.333, 21.885], [7.912, 7.75, 15.088], [5.566, 5.836, 21.885], [5.237, 4.087, 23.699], [1.268, 4.68, 17.662], [4.09, 5.834, 23.269], [8.097, 2.333, 21.699], [3.492, 8.212, 16.975], [1.432, 0.585, 22.167], [1.255, 3.852, 20.073], [6.792, 6.419, 16.265], [2.842, 2.75, 16.812], [4.9, 6.177, 19.687], [0.318, 9.334, 21.887], [8.092, 5.836, 21.698], [0.092, 7.933, 14.753], [4.149, 1.76, 19.145], [3.903, 4.621, 19.091], [1.427, 7.583, 22.163], [2.708, 3.176, 18.776], [0.905, 10.035, 14.583], [4.178, 7.845, 18.944], [2.801, 0.589, 23.642], [9.058, 1.132, 17.064], [10.494, 7.579, 23.697], [7.944, 5.881, 19.36], [5.236, 7.585, 23.7], [9.28, 7.394, 19.632], [6.355, 0.228, 19.939], [8.055, 0.585, 23.66], [0.461, 5.999, 18.929], [4.091, 2.334, 23.272], [9.455, 4.562, 19.402], [2.84, 5.831, 21.68], [0.736, 0.68, 20.132], [1.428, 4.083, 22.164], [2.846, 9.345, 21.682], [6.837, 4.762, 15.325], [5.572, 9.338, 21.89], [10.084, 2.501, 19.779], [8.597, 6.352, 17.325], [2.797, 4.086, 23.638], [9.349, 2.33, 23.282], [0.312, 5.832, 21.882], [2.383, 9.421, 15.701], [8.052, 7.585, 23.655], [6.682, 4.085, 22.181], [10.494, 4.082, 23.699], [4.662, 10.177, 17.192], [2.844, 2.332, 21.681], [1.29, 1.37, 15.277], [2.798, 7.587, 23.632], [2.43, 9.694, 18.435], [0.777, 9.234, 19.333], [9.611, 10.141, 15.724], [9.346, 5.831, 23.281], [0.543, 7.686, 17.681], [8.051, 4.084, 23.655], [8.101, 9.342, 21.699], [0.844, 3.282, 16.124], [10.498, 0.582, 23.702], [1.433, 7.419, 20.069], [6.686, 0.586, 22.184], [6.169, 5.894, 18.146], [5.571, 2.335, 21.891], [6.681, 7.586, 22.182], [2.01, 10.383, 12.984], [7.162, 1.265, 16.352], [7.488, 8.917, 17.402], [8.341, 1.887, 18.878], [9.045, 7.265, 13.373], [0.284, 2.154, 17.962], [6.624, 4.282, 20.085], [9.328, 5.484, 12.497], [7.44, 2.888, 14.851], [3.293, 0.898, 16.051], [4.686, 0.461, 14.56], [2.825, 6.631, 16.177], [7.847, 9.161, 19.478], [4.295, 10.113, 19.358], [0.784, 4.593, 14.778], [6.246, 9.781, 15.848], [5.271, 7.813, 16.033], [6.242, 2.323, 19.309], [9.342, 2.704, 15.806], [6.629, 7.433, 20.122], [1.631, 6.382, 14.598]]}, "structure_after_r2SCAN": {"cell_angstrom": [10.5, 10.5, 29.0], "elements": "O O O Si O Si O Si O O O Si Si O Si O Si O O Si O O O Si Si O O O Si Si O Si O Si O Si O Si O Si O O Si O Si O O O O Si O O O O O O O O O O Si O Si O Si O O O O O Si O Hf Hf O Hf O O O O O O Hf O Hf Hf O Hf O Hf O O O O O Hf Hf Hf O O Hf O Hf O O O O Hf Hf O O O Hf O O O Hf O O Hf O O O Hf O O O O O O Hf O Hf O O O Hf O O Hf O O Hf O O O O In O O O In In O O In In O Lu O Lu O O In", "tags": "11101001101000111110100100000011100101010110010010110101001111001000111022211212212212111122111211121212112121212212112221222121211121221212122111111111111111111111", "positions_angstrom": [[2.591, 5.861, 10.033], [3.727, 1.748, 12.126], [4.512, 0.167, 9.816], [3.048, 6.274, 8.528], [5.935, 5.856, 9.814], [3.704, 4.766, 6.063], [3.866, 1.414, 7.573], [4.914, 0.974, 12.942], [0.431, 8.815, 11.924], [5.513, 8.206, 5.448], [6.81, 4.992, 12.136], [8.765, 9.824, 6.381], [5.03, 0.634, 8.39], [2.208, 0.648, 5.624], [1.973, 9.501, 11.632], [6.212, 1.874, 13.122], [5.639, 7.252, 9.076], [8.349, 8.397, 11.544], [8.444, 1.573, 9.935], [8.962, 6.721, 6.572], [4.433, 6.076, 11.929], [8.94, 5.704, 7.852], [10.147, 10.12, 5.536], [2.833, 5.803, 11.66], [7.987, 1.631, 8.367], [7.657, 6.452, 5.601], [0.04, 3.918, 9.009], [5.44, 9.821, 7.499], [5.764, 9.775, 5.892], [8.961, 4.293, 8.648], [3.382, 8.745, 11.284], [4.798, 9.434, 10.836], [0.551, 1.485, 8.692], [3.611, 1.467, 5.973], [2.461, 5.691, 5.46], [5.504, 5.128, 11.182], [8.666, 0.412, 7.57], [9.192, 1.779, 11.354], [1.766, 6.825, 7.707], [0.682, 10.424, 9.047], [6.324, 6.992, 7.645], [8.237, 4.401, 10.074], [3.403, 3.074, 11.256], [6.371, 1.542, 8.44], [6.106, 6.777, 6.04], [9.313, 0.309, 12.07], [8.414, 3.063, 7.718], [5.112, 5.533, 5.637], [1.75, 10.313, 10.248], [1.471, 6.856, 6.098], [5.901, 8.46, 10.136], [9.862, 9.678, 9.666], [4.819, 0.511, 5.296], [2.642, 4.229, 12.106], [8.879, 8.308, 6.977], [4.843, 3.699, 10.798], [3.632, 4.993, 7.683], [3.628, 3.132, 5.65], [1.933, 6.735, 12.564], [0.193, 2.332, 11.123], [9.533, 9.383, 11.218], [5.41, 10.108, 12.168], [1.202, 9.896, 6.043], [1.726, 8.403, 5.563], [8.293, 4.448, 11.694], [1.096, 9.805, 7.647], [4.09, 7.516, 8.726], [7.354, 10.024, 5.564], [8.474, 2.921, 12.25], [2.456, 2.824, 9.954], [0.865, 2.714, 9.693], [10.402, 6.494, 5.83], [3.613, 8.889, 22.861], [8.869, 8.884, 22.873], [4.759, 0.136, 23.295], [8.858, 7.858, 16.353], [9.124, 9.409, 17.917], [-0.167, 1.884, 21.476], [7.301, 7.492, 14.742], [5.085, 5.388, 21.476], [4.755, 3.638, 23.29], [0.687, 4.297, 17.208], [3.609, 5.385, 22.86], [7.615, 1.884, 21.29], [2.932, 7.825, 16.602], [0.95, 0.136, 21.758], [0.802, 3.462, 19.66], [6.178, 6.137, 15.925], [2.356, 2.368, 16.351], [4.359, 5.762, 19.293], [-0.164, 8.886, 21.478], [7.61, 5.387, 21.289], [-0.448, 7.57, 14.473], [3.706, 1.406, 18.691], [3.305, 4.3, 18.597], [0.945, 7.134, 21.754], [2.236, 2.751, 18.322], [0.359, 9.634, 14.161], [3.696, 7.449, 18.548], [2.319, 0.14, 23.234], [8.739, 0.755, 16.729], [10.012, 7.13, 23.288], [7.428, 5.417, 18.933], [4.755, 7.136, 23.292], [8.794, 6.915, 19.22], [5.86, -0.182, 19.514], [7.573, 0.136, 23.252], [-0.028, 5.553, 18.58], [3.61, 1.885, 22.863], [8.957, 4.112, 18.978], [2.358, 5.382, 21.271], [0.257, 0.223, 19.743], [0.946, 3.634, 21.756], [2.364, 8.897, 21.273], [6.115, 4.464, 15.018], [5.09, 8.889, 21.481], [9.661, 2.078, 19.425], [8.038, 5.963, 16.889], [2.316, 3.637, 23.229], [8.867, 1.881, 22.873], [-0.17, 5.383, 21.473], [1.789, 9.022, 15.356], [7.57, 7.136, 23.246], [6.201, 3.636, 21.772], [10.012, 3.633, 23.29], [4.111, 9.819, 16.803], [2.363, 1.884, 21.272], [0.604, 0.932, 15.009], [2.316, 7.138, 23.224], [1.913, 9.27, 18.063], [0.279, 8.779, 18.959], [9.016, 9.754, 15.334], [8.864, 5.382, 22.872], [0.048, 7.261, 17.323], [7.569, 3.635, 23.246], [7.619, 8.894, 21.29], [0.376, 2.933, 15.708], [10.016, 0.133, 23.293], [0.968, 6.982, 19.68], [6.205, 0.137, 21.775], [5.629, 5.494, 17.76], [5.089, 1.886, 21.482], [6.2, 7.137, 21.773], [1.996, 10.278, 13.022], [6.671, 1.027, 16.349], [6.932, 8.448, 17.079], [8.007, 1.346, 18.582], [8.43, 7.109, 13.098], [-0.09, 1.726, 17.617], [6.142, 3.784, 19.622], [9.336, 5.47, 12.327], [6.936, 2.646, 14.825], [2.723, 0.484, 15.58], [4.443, 0.429, 14.401], [2.306, 6.216, 15.844], [7.329, 8.728, 19.104], [3.789, 9.746, 18.935], [0.443, 4.114, 14.248], [5.784, 9.459, 15.558], [4.707, 7.539, 15.632], [5.89, 1.83, 18.615], [8.852, 2.446, 15.579], [6.142, 6.985, 19.724], [1.058, 6.002, 14.273]]}, "run_times": ["melt and quench of 2 cells with the learned potential PET-MAD, 64 runs (164 atoms): 2,206 to 5,253 s each on 4 vCPUs (AMD EPYC, Intel Xeon).", "r²SCAN relaxation, 128 runs (164 atoms): 121 to 874 s each on 16 vCPUs (AMD EPYC, Intel Xeon).", "HSE06 single point, 4 runs (164 atoms): 380 to 559 s each on 16 vCPUs (AMD EPYC)."]}